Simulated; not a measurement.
{"formula": "NaSbP2S6", "space_group": "P2_1", "property": "orbital make-up of the electronic states", "method": {"name": "r²SCAN, with Löwdin's projections of the states", "program": "our DFT code", "known_error": "In our tests on 61 crystals, our DFT code and VASP agreed within 0.05 eV on a centre and 1 point on a share nine times in ten, but another choice of orbitals often changes a share by 10 to 60% of itself, and typically moves a centre by 0.1 eV, or by 0.3 for an early metal's d and 0.7 for a metal's p."}, "notes": ["Our DFT code projects the states on free atoms' orbitals, made orthogonal by Löwdin's method, and our own script averages over energy, so counts and shares are approximate.", "A shell's centre is the mean energy of the middle 80% of its filled states, over all its element's atoms, and its marks are the means around their 10% and 90% points. Its count includes its share of the bonds, so a formally empty shell has one too.", "Energies are from the valence-band top, and states are counted down to −17 eV. A shell may have gaps between its marks, so its centre is a mean and needn't be a level. Weight in a distant band can pull a mark far out, and the centre too.", "The shares of the highest filled and the lowest empty state are means over any states that are degenerate with them. Those within 0.3 eV can differ, since a flatter band nearby can outweigh that state.", "The rest of the states lies in shells that aren't named, such as most elements' outer s, or in no orbital, as between the atoms. Most metals' empty p shells aren't projected on, so their neighbours' counts and shares take in part of that weight.", "These states are calculated without spin–orbit coupling, which would split Sb 5p.", "The remaining notes are on the crystal's structure and ground state.", "The gap in r²SCAN is typically 20 to 30% too narrow, by our tests.", "With spin–orbit coupling a gap in r²SCAN is usually too narrow, so it needn't be nearer the real one than the gap without."], "caution": "The crystal's structure or ground state is in some doubt; see the notes after the results.", "values": {"filled_shells": {"Sb 5s": {"electrons_per_atom": 1.9, "centre_eV": -7.84, "lower_mark_eV": -12.1, "upper_mark_eV": -1.4}, "Sb 5p": {"electrons_per_atom": 2.3, "centre_eV": null, "lower_mark_eV": null, "upper_mark_eV": -1.3}, "P 3p": {"electrons_per_atom": 2.9, "centre_eV": null, "lower_mark_eV": null, "upper_mark_eV": -2.5}, "S 3p": {"electrons_per_atom": 4.6, "centre_eV": -2.16, "lower_mark_eV": -6.0, "upper_mark_eV": -0.4}}, "shares_within_0.3_eV_of_the_valence_band_top_percent": {"S 3p": 90, "P 3p": 3, "Sb 5s": 2, "Sb 5p": 1, "the rest": 4}, "shares_within_0.3_eV_of_the_conduction_band_bottom_percent": {"Sb 5p": 47, "S 3p": 28, "P 3p": 9, "the rest": 17}, "shares_of_the_highest_filled_state_percent": {"S 3p": 92, "P 3p": 3, "the rest": 5}, "shares_of_the_lowest_empty_state_percent": {"Sb 5p": 51, "S 3p": 25, "P 3p": 8, "the rest": 16}}, "structure": {"cell": {"a": 6.549, "b": 7.71, "c": 9.41, "beta": 92.62}, "sites": [["Na", "2a", 0.1883, 0, 0.0081], ["Sb", "2a", 0.3212, 0.7017, 0.4801], ["P", "2a", 0.1911, 0.2905, 0.3151], ["P", "2a", 0.3149, 0.5007, 0.1788], ["S", "2a", 0.0685, 0.7016, 0.7748], ["S", "2a", 0.1027, 0.6887, 0.1935], ["S", "2a", 0.159, 0.4057, 0.5131], ["S", "2a", 0.3765, 0.3974, -0.0047], ["S", "2a", 0.4083, 0.0976, 0.3245], ["S", "2a", 0.4341, 0.0771, 0.6943]], "relaxed_in": "r²SCAN", "starting_structure": "a calculated one from the Materials Project"}, "ground_state": {"method": "r²SCAN", "program": "our DFT code", "energy_above_hull_meV_per_atom": 5, "magnetic_order": "none"}, "notes_on_the_results": {"notes": ["Part of Sb 5p lies far down, among the s bands, which pull its lower mark down to −11.1 eV, and can pull its centre too, which comes out at −3.91 eV, so neither is given as a value.", "Part of P 3p lies far down, among the s bands, which pull its lower mark down to −13.0 eV, and can pull its centre too, which comes out at −6.90 eV, so neither is given as a value.", "The remaining notes are on the crystal's structure and ground state.", "The crystal lies 5 meV per atom above another structure of this formula, one from the Materials Project in space group P2_1/c."]}, "run_times": {"this_property": ["Our DFT code, r²SCAN single point with density of states (20 atoms, 48 k-points, 432-point k-mesh for the density of states): 97 s on 16 vCPUs (AMD EPYC)."]}}